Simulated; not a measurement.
{"formula": "Gd5C2Cl9", "space_group": "P2_1/c", "property": "relaxed structure and formation energy", "method": {"name": "r²SCAN+rVV10", "program": "dft"}, "notes": ["The hull is built from a list of measured and predicted phases of these elements, in the same method. Most of those were relaxed by a learned potential and then loosely by DFT, which in a few left the potential's cell as it was.", "A label such as Gd1 counts that element's sites, in the structure's order.", "Our list of phases has no other structure of this formula, so none was compared.", "r²SCAN+rVV10 can choose the wrong magnetic order, or give one to a crystal that really has none."], "caution": "Some of these results are doubtful; see the notes after them.", "values": {"formation_energy_eV_per_atom": -2.201, "energy_above_hull_meV_per_atom": 6, "cohesive_energy_eV_per_atom": 5.24, "band_gap_eV": 0.79, "gap_is_direct": true, "least_direct_gap_eV": 0.79, "density_g_per_cm3": 4.61, "volume_Å3_per_atom": 25.43, "magnetic_order": "ferrimagnetic", "kind_of_order_is_decided_in_this_method": false, "net_moment_μB_per_formula_unit": 7.0, "dimensions_of_bonding": 3, "is_polar": false, "nearest_neighbours_Å": {"C–C": 1.43, "Gd–C": 2.22, "Gd–Cl": 2.62}, "neighbours": {"Gd1 and Gd5": "2 C at 2.46 to 2.55 Å and 5 Cl at 2.62 to 2.91 Å", "Gd2 and Gd4": "1 C at 2.22 Å and 5 Cl at 2.62 to 2.87 Å [GdCCl₅ octahedron, angles 78 to 104°]", "Gd3": "4 C at 2.54 to 2.66 Å, 4 Cl (2 at 2.74, 1 at 2.84 and 1 at 3.19 Å) and 1 Gd at 3.20 Å", "C1 and C2": "1 C at 1.43 Å and 5 Gd at 2.22 to 2.66 Å", "Cl1": "4 Gd at 2.86 to 3.19 Å", "Cl2, Cl4, Cl8 and Cl9": "2 Gd at 2.62 to 2.74 Å (83 to 86° apart)", "Cl3, Cl5, Cl6 and Cl7": "3 Gd at 2.74 to 2.85 Å"}, "lowest_mixture_of_other_formulas": [{"formula": "Gd10C4Cl17", "space_group": "P-1", "share_of_atoms": 0.894, "formation_energy_eV_per_atom": -2.179, "structure_is_from": "OQMD"}, {"formula": "GdCl3", "space_group": "P6_3/m", "share_of_atoms": 0.096, "formation_energy_eV_per_atom": -2.69, "structure_is_from": "the Materials Project"}, {"formula": "C", "share_of_atoms": 0.01}], "energy_above_that_mixture_meV_per_atom": 6}, "structure": {"cell": {"a": 9.112, "b": 16.048, "c": 12.811, "beta": 119.67}, "sites": [["Gd", "4e", 0.0018, 0.168, 0.227], ["Gd", "4e", 0.0137, 0.0554, 0.7312], ["Gd", "4e", 0.1746, 0.5475, 0.5399], ["Gd", "4e", 0.2424, 0.1876, 0.0574], ["Gd", "4e", 0.383, 0.0571, 0.3218], ["C", "4e", 0.0714, 0.0315, 0.1744], ["C", "4e", 0.1365, 0.0897, 0.1234], ["Cl", "4e", 0.0719, 0.6914, 0.6635], ["Cl", "4e", 0.0954, 0.5727, 0.1419], ["Cl", "4e", 0.1072, 0.1961, 0.6423], ["Cl", "4e", 0.2951, 0.6779, 0.4663], ["Cl", "4e", 0.3069, 0.1806, 0.4363], ["Cl", "4e", 0.3174, 0.0643, 0.9426], ["Cl", "4e", 0.3116, 0.5587, 0.9558], ["Cl", "4e", 0.4842, 0.5675, 0.7408], ["Cl", "4e", 0.47, 0.6805, 0.2402]], "relaxed_in": "r²SCAN+rVV10", "before_relaxation": {"source": "a calculated one from the Materials Project", "space_group": "P2_1/c", "cell": {"a": 9.351, "b": 16.284, "c": 13.041, "beta": 120}, "sites": [["Gd", "4e", 0.0012, 0.167, 0.2253], ["Gd", "4e", 0.0089, 0.0552, 0.7318], ["Gd", "4e", 0.1746, 0.5453, 0.5391], ["Gd", "4e", 0.2367, 0.188, 0.0576], ["Gd", "4e", 0.3805, 0.0584, 0.321], ["C", "4e", 0.0725, 0.0317, 0.1734], ["C", "4e", 0.1348, 0.0894, 0.1233], ["Cl", "4e", 0.0684, 0.6923, 0.6646], ["Cl", "4e", 0.095, 0.5713, 0.1475], ["Cl", "4e", 0.1025, 0.1971, 0.6417], ["Cl", "4e", 0.2905, 0.6746, 0.4664], ["Cl", "4e", 0.3012, 0.1807, 0.4322], ["Cl", "4e", 0.3095, 0.0667, 0.9416], ["Cl", "4e", 0.3133, 0.5563, 0.9547], ["Cl", "4e", 0.4781, 0.5638, 0.7391], ["Cl", "4e", 0.478, 0.6792, 0.2435]]}}, "notes_on_the_results": {"notes": ["DFT reaches this structure both by itself and after a learned potential has taken the relaxation's first steps. No distortion of lower symmetry was looked for, except any that an order of spins or orbitals brings, so the crystal may be unstable against one.", "Through its 1 to 4 C and 4 to 5 Cl, each Gd shares faces with 0 to 3 Gd, edges with 4 to 6 Gd, and corners with 1 to 2 Gd.", "The formation energy is relative to ferromagnetic hcp Gd, graphite and Cl₂ molecules.", "The relaxed crystal is itself among the listed phases, one from the Materials Project, and the Materials Project or the COD lists a sample in its space group.", "The magnetic order is undecided, since the lowest states are too close to rank with confidence.", "The band gap is direct, at the zone-boundary point k = (0, 0.5, 0.5). Both edges of the gap belong to the minority spin. The valence bands are as high at the zone-boundary point k = (0.5, 0, 0), to within 0.01 eV. Here k is in the reciprocal axes of the conventional cell.", "At its size, the gap in r²SCAN+rVV10 is typically 20 to 40% too narrow, by our tests, and can be under half the real one."], "on_the_method": {"known_error": "On compounds with a large volume per atom in our tests, it missed measured formation enthalpies by 0.06 eV per atom and volumes by 1.7% on average. Its competing phases and elements may have used any of our builds. Put on one zero, their energies agreed within 0.13 meV per atom in nine of ten, but about one magnetic run in fifty ended in another state."}}, "run_times": {"relaxation_and_ground_state": ["The learned potential PET-OMat, first guess at the structure, which DFT may not use (64 atoms): 14 s on 4 vCPUs (AMD EPYC).", "r²SCAN+rVV10 single point, 84 runs (spin-polarised): from 28 s (64 atoms, 12 k-points, light settings) to 3.4 min (64 atoms, 32 k-points) on 16 vCPUs, summing to 1.9 h.", "r²SCAN+rVV10 relaxation, 2 runs (64 atoms, spin-polarised): 1.9 min (6 k-points, 5 steps) and 2.5 min (12 k-points, 7 steps) on 16 vCPUs (Intel Xeon).", "r²SCAN+rVV10 single point with band energies, 3 runs (64 atoms, 24 k-points, spin-polarised): from 84 s (bands at 17 k-points) to 4.4 min (bands at 69 k-points) on 16 vCPUs, summing to 9.8 min.", "Together these used 35 vCPU-hours."]}}